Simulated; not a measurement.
{"material": "amorphous Al₃₈Nb₁₁Te₅₁ oxide", "family": "optical oxide films and glasses", "design": {"base": "Te", "second": "Al", "second_percent": 38, "third": "Nb", "third_percent": 11, "fourth": null, "fourth_percent": 0}, "nominal_atomic_percent": {"Al": 13.26, "Nb": 3.84, "O": 65.1, "Te": 17.8}, "method": "One cell of this glass, which learned potentials quenched from the melt and DFT then relaxed. One cell's values scatter about the glass's. Springs kept the hot anions from pairing. So fast a quench leaves more disorder than a real glass has, and the composition may really crystallise or unmix. VASP then calculated the cells in r²SCAN+rVV10 at one k-point, without spin. A cell counts as relaxed if no force is over 0.15 eV/Å. A learned potential proposes how the ions follow a strain or a field, and directions in which it slides are pinned. That can leave one cell's modulus a fifth too high. The moduli are Voigt's averages, an upper bound. Neighbours are counted within 1.32 times the cation's usual distance to its three nearest anions, and their means are over the cations. The mean bond length averages each kind of bond's median. The formation energy is from the elements' crystals and molecules, whose runs had their own cutoff and k-meshes, with no correction. The electrons' responses are plain r²SCAN's. The spectrum is of independent electrons on a finer mesh, with the empty bands raised by HSE06's shift. Tauc's line is fitted where α is 30,000 to 200,000 per cm, and no gap is given where it ends well below the cells' lowest transitions. The index is at 633 nm, from ε∞ in a finite field, with that spectrum's dispersion.", "check_against_measurements": {"summary": "Against measurements on dense films and bulk glasses of oxides and oxynitrides, this method's mean error, and its root-mean-square error in a change, were: density 1% low and 5% (45 cases); Young's modulus 18% low and 21% (29 cases); index 1% high and 3% (34 cases); dielectric constant κ 3% low and 37% (76 cases); Tauc gap 13% low and 23% (31 cases, and 1 with no value). Over amorphous materials of all sorts, they were 1% high and 2% for 50 bond lengths, and 1% high and 13% for 53 coordination numbers. No formation energy or thermal conductivity was compared.", "properties": {"density": {"bar": "met", "least_change_taken_as_resolved": "12%"}, "Young's modulus": {"bar": "missed, with an error in a change of 21% (23% among films), against a bar of 11% and 64% for predicting no change", "least_change_taken_as_resolved": "26%"}, "refractive index": {"bar": "missed, with an error in a change of 4.1% among films, against a bar of 3.5% and 19% for predicting no change", "least_change_taken_as_resolved": "7%"}, "dielectric constant κ": {"bar": "missed, with an error in a change of 37% (45% among films), against a bar of 15% and 90% for predicting no change", "least_change_taken_as_resolved": "57%"}, "Tauc gap": {"bar": "missed, with an error in a change of 23%, against a bar of 9% and 39% for predicting no change", "least_change_taken_as_resolved": "26%"}, "mean bond length": {"bar": "missed, with an error in a change of 2.7% among films, against a bar of 2% and 22% for predicting no change", "least_change_taken_as_resolved": "4%"}, "mean coordination number": {"bar": "missed, with an error in a change of 13% (15% among films), against a bar of 10% and 69% for predicting no change", "least_change_taken_as_resolved": "17%"}}}, "atoms_in_the_cell": {"Al": 14, "Nb": 4, "O": 67, "Te": 18}, "density_g_per_cm3": 4.559, "youngs_modulus_gpa": 68.938, "mean_coordination": 4.361, "mean_bond_length_angstrom": 1.88, "formation_energy_ev_per_atom": -2.043, "static_dielectric_constant": 14.522, "refractive_index": 1.963, "tauc_gap_ev": 3.945, "bulk_modulus_gpa": 45.201, "shear_modulus_gpa": 27.668, "electronic_dielectric_constant": 3.683, "hse06_gap_between_levels_at_gamma_ev": 3.954, "failures": [], "structure_from_the_learned_potential": {"cubic_cell_side_angstrom": 11.369, "positions_angstrom": {"Al": [[6.269, 7.799, 8.839], [9.131, 0.69, 10.715], [10.695, 5.349, 9.562], [2.128, 6.706, 5.064], [11.364, 1.5, 1.769], [10.375, 7.081, 4.442], [3.919, 8.841, 5.666], [4.983, 0.508, 4.848], [2.828, 1.367, 1.974], [2.058, 11.224, 11.237], [4.138, 10.214, 2.073], [8.226, 1.479, 3.864], [6.317, 5.225, 8.086], [6.853, 5.965, 1.942]], "Nb": [[5.36, 6.307, 4.926], [7.601, 9.345, 0.389], [9.054, 3.342, 0.755], [0.294, 0.799, 8.33]], "O": [[3.594, 5.852, 4.54], [5.269, 6.359, 8.987], [1.4, 1.234, 0.724], [2.512, 7.37, 9.254], [7.513, 6.85, 7.988], [9.964, 5.576, 3.216], [3.302, 2.9, 1.082], [7.588, 10.404, 1.957], [2.013, 5.589, 0.161], [3.39, 8.566, 1.772], [4.163, 1.449, 3.228], [2.542, 10.864, 2.916], [10.114, 4.303, 10.885], [4.224, 1.09, 8.599], [6.044, 9.353, 8.032], [1.079, 9.953, 0.62], [6.654, 8.198, 10.497], [1.992, 9.306, 7.215], [5.251, 6.459, 1.337], [11.113, 10.705, 7.13], [7.645, 7.548, 1.643], [6.012, 5.347, 6.359], [2.587, 3.02, 5.393], [8.24, 2.25, 10.647], [0.669, 6.347, 4.187], [9.469, 8.881, 0.42], [9.209, 6.524, 5.682], [1.157, 2.118, 9.354], [11.195, 0.005, 2.755], [0.373, 7.345, 1.467], [10.587, 3.198, 2.048], [7.92, 4.769, 1.132], [3.617, 0.016, 0.764], [3.266, 3.69, 9.961], [5.581, 3.774, 2.053], [9.274, 2.287, 4.943], [6.455, 10.833, 5.63], [7.919, 10.803, 10.63], [9.845, 8.162, 3.112], [1.427, 2.147, 2.958], [4.85, 1.77, 6.106], [6.454, 1.606, 4.078], [5.546, 9.408, 1.011], [1.682, 6.312, 6.709], [4.135, 7.473, 6.848], [9.996, 1.341, 0.673], [11.053, 8.309, 5.671], [5.346, 3.55, 8.122], [10.233, 0.437, 9.406], [5.349, 8.191, 4.799], [3.934, 10.602, 5.89], [11.073, 6.928, 10.235], [5.355, 10.581, 3.436], [2.091, 0.692, 7.17], [0.886, 4.681, 9.145], [8.195, 2.072, 7.511], [8.014, 2.274, 2.277], [0.092, 3.767, 4.651], [10.984, 2.211, 7.11], [5.691, 2.766, 10.889], [1.808, 10.976, 9.501], [7.434, 4.256, 9.091], [9.802, 5.536, 8.11], [8.305, 9.054, 6.401], [6.589, 5.829, 3.651], [2.422, 8.426, 4.81], [8.545, 11.16, 4.144]], "Te": [[5.905, 1.91, 2.23], [0.926, 9.856, 2.504], [1.358, 7.315, 11.093], [9.38, 3.177, 6.587], [7.246, 9.831, 3.804], [9.332, 7.273, 7.396], [6.75, 2.497, 9.204], [4.474, 4.065, 0.216], [0.284, 4.758, 2.992], [1.106, 2.114, 4.872], [3.253, 10.748, 8.02], [3.758, 2.546, 7.384], [1.468, 3.605, 10.588], [4.545, 7.896, 0.381], [0.827, 9.787, 5.791], [9.718, 7.228, 1.434], [7.391, 10.433, 7.233], [3.123, 6.197, 7.939]]}}, "structure_relaxed_by_dft": {"cubic_cell_side_angstrom": 11.447, "positions_angstrom": {"Al": [[6.327, 7.859, 8.893], [9.191, 0.737, 10.787], [10.747, 5.395, 9.675], [2.133, 6.755, 5.107], [11.447, 1.519, 1.756], [10.455, 7.112, 4.509], [3.903, 8.917, 5.727], [5.023, 0.488, 4.882], [2.842, 1.325, 1.972], [2.081, 11.273, 11.306], [4.19, 10.271, 2.081], [8.249, 1.52, 3.885], [6.338, 5.282, 8.134], [6.917, 6.047, 1.949]], "Nb": [[5.365, 6.381, 4.961], [7.682, 9.406, 0.393], [9.109, 3.381, 0.794], [0.284, 0.783, 8.371]], "O": [[3.602, 5.919, 4.569], [5.314, 6.43, 9.041], [1.408, 1.194, 0.722], [2.488, 7.405, 9.299], [7.577, 6.911, 8.039], [10.035, 5.577, 3.309], [3.349, 2.813, 1.043], [7.655, 10.459, 1.982], [1.97, 5.601, 0.157], [3.488, 8.603, 1.784], [4.182, 1.415, 3.23], [2.56, 10.922, 2.908], [10.142, 4.35, 10.985], [4.264, 1.099, 8.614], [6.075, 9.402, 8.06], [1.116, 9.998, 0.633], [6.748, 8.295, 10.539], [2.074, 9.382, 7.227], [5.347, 6.519, 1.25], [11.251, 10.702, 7.246], [7.728, 7.616, 1.649], [6.035, 5.435, 6.407], [2.636, 3.016, 5.368], [8.276, 2.292, 10.748], [0.665, 6.352, 4.254], [9.565, 8.925, 0.454], [9.289, 6.59, 5.768], [1.179, 2.121, 9.38], [11.284, 0.008, 2.728], [0.379, 7.424, 1.482], [10.668, 3.218, 2.066], [7.963, 4.8, 1.194], [3.64, 11.417, 0.762], [3.273, 3.712, 10.042], [5.565, 3.762, 2.085], [9.255, 2.329, 5.011], [6.491, 10.899, 5.658], [8.03, 10.877, 10.743], [9.934, 8.18, 3.16], [1.447, 2.138, 2.956], [4.909, 1.776, 6.133], [6.467, 1.613, 4.079], [5.619, 9.48, 0.996], [1.686, 6.371, 6.755], [4.118, 7.526, 6.887], [10.077, 1.39, 0.655], [11.148, 8.366, 5.716], [5.389, 3.571, 8.155], [10.298, 0.495, 9.463], [5.337, 8.264, 4.854], [3.957, 10.692, 5.902], [11.171, 6.967, 10.339], [5.413, 10.658, 3.441], [2.106, 0.676, 7.219], [0.838, 4.683, 9.218], [8.29, 2.156, 7.611], [8.05, 2.286, 2.285], [0.11, 3.719, 4.676], [11.036, 2.135, 7.115], [5.733, 2.888, 10.945], [1.847, 11.052, 9.562], [7.459, 4.327, 9.161], [9.856, 5.609, 8.218], [8.373, 9.169, 6.498], [6.567, 5.924, 3.647], [2.405, 8.489, 4.855], [8.546, 11.269, 4.164]], "Te": [[5.909, 1.913, 2.251], [0.935, 9.942, 2.508], [1.37, 7.338, 11.195], [9.483, 3.191, 6.641], [7.287, 9.916, 3.809], [9.39, 7.317, 7.485], [6.807, 2.572, 9.298], [4.453, 4.071, 0.256], [0.263, 4.778, 3.061], [1.173, 2.095, 4.862], [3.268, 10.847, 8.071], [3.836, 2.558, 7.41], [1.467, 3.589, 10.609], [4.615, 7.978, 0.366], [0.846, 9.831, 5.846], [9.81, 7.298, 1.472], [7.394, 10.516, 7.276], [3.124, 6.267, 7.979]]}}, "run_times": ["melt and quench on the learned potential PET-MAD-S 1.6 (with VASP's single points, to correct its pressure), 6 runs (97 to 103 atoms): 7,040 to 8,413 s each on 4 vCPUs (AMD EPYC).", "r²SCAN+rVV10 relaxation in VASP, 6 runs (97 to 103 atoms): 394 to 652 s each on 16 vCPUs (AMD EPYC, Intel Xeon).", "r²SCAN response to a field in VASP, 4 runs (98 to 103 atoms): 897 to 2,662 s each on 16 vCPUs (AMD EPYC, Intel Xeon).", "r²SCAN+rVV10 force constants in VASP, 4 runs (98 to 103 atoms): 694 to 852 s each on 16 vCPUs (AMD EPYC).", "r²SCAN+rVV10 elastic constants in VASP, 6 runs (97 to 103 atoms): 616 to 1,118 s each on 16 vCPUs (AMD EPYC, Intel Xeon).", "HSE06 levels in VASP, 4 runs (98 to 103 atoms): 165 to 258 s each on 16 vCPUs (AMD EPYC, Intel Xeon).", "r²SCAN optical spectrum in VASP, 4 runs (98 to 103 atoms): 518 to 985 s each on 16 vCPUs (AMD EPYC, Intel Xeon)."]}